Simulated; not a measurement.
{"formula": "Tl4VF7", "space_group": "C2/m", "property": "band gap", "method": {"name": "HSE06, without phonons or spin–orbit coupling, but for the values that name the coupling", "program": "dft", "known_error": "In our tests on 44 magnetic insulators of 3d metals, HSE06 missed the measured gap, mostly an edge of absorption, by 0.7 eV on average, and was usually too wide."}, "notes": ["Whether the gap is direct is judged in the zone of the magnetic cell, which is twice as large as the crystal's primitive cell and folds its bands.", "Excitations within a partly filled d shell can absorb light far below this gap.", "That is with the moments along c, and is only an estimate, since a magnet's band edges may be other states in the two methods.", "The remaining notes are on the crystal's structure and ground state.", "r²SCAN+U can choose the wrong magnetic order, or give one to a crystal that really has none."], "caution": "The crystal's structure or ground state is in some doubt; see the notes after the results.", "structure": {"cell": {"a": 18.573, "b": 3.994, "c": 6.384, "beta": 100.45}, "sites": [["Tl", "4i", 0.3074, 0, 0.8122], ["Tl", "4i", 0.4123, 0, 0.3738], ["V", "2a", 0, 0, 0], ["F", "2b", 0, 0.5, 0], ["F", "4i", 0.0388, 0, 0.2979], ["F", "4i", 0.0977, 0, 0.9343], ["F", "4i", 0.2803, 0, 0.175]], "relaxed_in": "r²SCAN+U (U = 1 eV on V)", "starting_structure": "a calculated one from the Alexandria database"}, "values": {"band_gap_eV": 3.52, "gap_type": "indirect", "least_direct_gap_eV": 3.55, "band_gap_with_spin_orbit_eV": 3.5, "sizes_of_the_largest_moments_within_atomic_spheres_μB": {"V": 1.52}}, "ground_state": {"method": "r²SCAN+U", "program": "dft", "energy_above_hull_meV_per_atom": 17, "band_gap_eV": 1.89, "band_gap_with_spin_orbit_eV": 1.87, "magnetic_order": "antiferromagnetic"}, "notes_on_the_results": {"notes": ["The gap with spin–orbit coupling is HSE06's, less the 0.02 eV that the coupling takes from the gap in r²SCAN+U on this structure.", "The remaining notes are on the crystal's structure and ground state.", "The crystal's relaxation moved far from the starting structure."]}, "run_times": {"this_property": ["HSE06 single point with band energies (24 atoms, 18 k-points, bands at 6 k-points, spin-polarised): 40 s on 16 vCPUs (AMD EPYC)."]}}